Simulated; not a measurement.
{"formula": "MnPd3Cu", "space_group": "C2/c", "property": "electric field gradients and quadrupole couplings", "method": {"name": "r²SCAN", "program": "our DFT code", "known_error": "In our tests on 74 crystals, none a known magnet or with a U, 83 quadrupole couplings lay typically 10% from the measured ones, but small ones can be far off, and in four salts with nearly degenerate d orbitals Fe's Mössbauer splittings were mostly 1.6 to 3 times too large."}, "notes": ["The gradients are for atoms at rest. Vzz is the tensor's principal value of largest size. A coupling is the size of eQVzz/h, for the isotope's tabulated quadrupole moment Q (Stone, IAEA, INDC(NDS)-0833, 2021). A site's number counts its element's sites in the structure's order.", "The gradients are those of the magnetic state, whose order, uneven filling of the orbitals or slight distortion can give a site a gradient or an asymmetry that the structure's symmetry forbids. Where it makes a site's atoms differ, the largest is given. An NQR line leaves out the hyperfine field of that order, which would split it.", "The remaining notes are on the crystal's structure and ground state.", "r²SCAN can give a metal moments that are too large, or that the real one lacks, and can choose the wrong order."], "caution": "Some of these results are doubtful; see the notes after them.", "structure": {"cell": {"a": 4.591, "b": 14.01, "c": 4.586, "beta": 104.76}, "sites": [["Mn", "4e", 0, 0.1505, 0.25], ["Pd", "4e", 0, 0.5531, 0.25], ["Pd", "4e", 0, 0.7487, 0.25], ["Pd", "4e", 0, 0.944, 0.25], ["Cu", "4e", 0, 0.3514, 0.25]], "relaxed_in": "r²SCAN", "starting_structure": "a calculated one from the Alexandria database"}, "values": {"sites": {"Mn": {"Vzz_1e21_V_per_m2": -1.67, "asymmetry": 0.32, "isotope": "55Mn", "quadrupole_coupling_size_MHz": 13.3, "highest_NQR_line_MHz": 3.92}, "Pd1": {"Vzz_1e21_V_per_m2": -2.25, "asymmetry": 0.87, "isotope": "105Pd", "quadrupole_coupling_size_MHz": 36.0, "highest_NQR_line_MHz": 9.73}, "Pd2": {"Vzz_1e21_V_per_m2": 5.84, "asymmetry": 0.14, "isotope": "105Pd", "quadrupole_coupling_size_MHz": 93.2, "highest_NQR_line_MHz": 27.8}, "Pd3": {"Vzz_1e21_V_per_m2": -2.66, "asymmetry": 0.46, "isotope": "105Pd", "quadrupole_coupling_size_MHz": 42.5, "highest_NQR_line_MHz": 12.3}, "Cu": {"Vzz_1e21_V_per_m2": -1.87, "asymmetry": 0.13, "Vzz_axis": "at 46° to its shortest bond (to Pd)", "isotope": "63Cu", "quadrupole_coupling_size_MHz": 9.96, "highest_NQR_line_MHz": 4.99}}}, "ground_state": {"method": "r²SCAN", "program": "our DFT code", "energy_above_hull_meV_per_atom": 31, "magnetic_order": "antiferromagnetic"}, "notes_on_the_results": {"notes": ["By Löwdin's projections, Cu's d orbitals hold 9.78 electrons, and dxy + dx²−y² − (dxz + dyz)/2 − dz² is 0.00, with z along the axis of Vzz. These counts move charge from anions to cations, so they compare only between sites with like neighbours, and to about 0.03 electron. A positive imbalance makes Vzz more positive, but uneven p orbitals, which aren't counted, often outweigh it.", "The gradient at Pd1, Pd2 and Pd3 is what is left of large parts that cancel. In our repeats of gradients over 0.3 × 10²¹ V/m² that passed our other checks, our DFT code's and VASP's sizes differed by over a quarter at 3 of 36 sites of Pd and 12 of 55 of Pt.", "At Mn, Pd1, Pd2 and Pd3, a coarser mesh of k-points may change the gradient by up to a quarter, or by 0.04 × 10²¹ V/m² where it is small.", "Where the asymmetry is near 1, Vzz's sign and axis say little.", "The remaining notes are on the crystal's structure and ground state.", "A non-collinear magnetic order, of which none was calculated, is likely to be lower."]}, "run_times": {"this_property": ["Our DFT code, r²SCAN single point with electric field gradients, 2 runs (20 atoms, spin-polarised): 3.7 min (336 k-points) and 15 min (672 k-points) on 16 vCPUs (AMD EPYC).", "Our DFT code, r²SCAN single point (20 atoms, 384 k-points, spin-polarised): 6.0 min on 16 vCPUs (AMD EPYC).", "Together these used 6.6 vCPU-hours."]}}